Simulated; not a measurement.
{"formula": "ZnAl2Te4", "space_group": "P-42m", "property": "effective masses", "method": {"name": "r²SCAN+rVV10 without spin–orbit coupling or phonons, as the bare bands' conductivity masses, averaged over each edge's carriers at 300 K", "program": "The DFT code and BoltzTraP2 26.3.1", "known_error": "In our tests against HSE06 with spin–orbit coupling, r²SCAN's mean masses were 8% off for the electrons of 12 semiconductors and 13% off for the holes of nine, which were mostly too light."}, "notes": ["A carrier's mass is the harmonic mean over directions.", "The distance to the next band is the least at one k-point, among the states within 0.1 eV of the edge.", "Spin–orbit coupling on its heavy atoms can change the masses markedly.", "Coordinates of k are in the reciprocal axes of the conventional cell.", "The remaining notes are on the crystal's structure and ground state.", "The gap in r²SCAN+rVV10 is typically 20 to 30% too narrow, by our tests.", "With spin–orbit coupling a gap in r²SCAN+rVV10 is usually too narrow, so it needn't be nearer the real one than the gap without."], "caution": "The crystal's structure or ground state is in some doubt; see the notes after the results.", "structure": {"cell": {"a": 5.91, "c": 6.054}, "sites": [["Zn", "1a", 0, 0, 0], ["Al", "2f", 0.5, 0, 0.5], ["Te", "4n", 0.2668, 0.2668, 0.235]], "relaxed_in": "r²SCAN+rVV10", "starting_structure": "a calculated one from the Alexandria database"}, "values": {"electron_mass_mₑ": 0.46, "electron_masses_by_direction_mₑ": {"in the ab plane": 0.6, "along c": 0.31}, "electron_density_of_states_mass_mₑ": 0.49, "effective_density_of_conduction_states_at_300_K_per_cm3": 8.7e+18, "conduction_bottom_at": "Γ", "distance_to_the_next_conduction_band_eV": 0.0, "hole_mass_mₑ": 0.61, "hole_masses_by_direction_mₑ": {"in the ab plane": 0.53, "along c": 0.87}, "hole_density_of_states_mass_mₑ": 2.7, "effective_density_of_valence_states_at_300_K_per_cm3": 1.1e+20, "valence_top_at": "near k = (0.15, 0.15, 0)", "distance_to_the_next_valence_band_eV": 0.0}, "ground_state": {"method": "r²SCAN+rVV10", "program": "dft", "energy_above_hull_meV_per_atom": 6, "magnetic_order": "none"}, "notes_on_the_results": {"notes": ["The valence band comes within 0.02 eV of its top at Γ too.", "The remaining notes are on the crystal's structure and ground state.", "The crystal lies 6 meV per atom above another structure of this formula, a measured one (COD 1537369) in space group I-4."]}, "run_times": {"this_property": ["r²SCAN+rVV10 single point with band energies, 2 runs (7 atoms, 48 k-points): 7 s (bands at 1 k-point) and 14 s (bands at 36 k-points) on 4 vCPUs (AMD EPYC).", "r²SCAN+rVV10 single point with band energies, 5 runs (7 atoms, 48 k-points): from 10 s (bands at 249 k-points) to 15 s (bands at 187 k-points) on 16 vCPUs (AMD EPYC), summing to 62 s.", "BoltzTraP2, band interpolation and Boltzmann transport (7 atoms, 9 bands, 692 irreducible k-points): 23 s on 4 vCPUs (AMD EPYC).", "Together these used 19 vCPU-minutes."]}}